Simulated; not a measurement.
{"formula": "AgGeSiP3", "space_group": "Cm", "property": "point defect", "of": {"defect": "Ge on Si's site"}, "method": {"name": "r²SCAN supercell at one k-point, searched from several starting structures in PBEsol, corrected for its size, and set against HSE06's band edges", "program": "VASP 6.6.1, with our DFT code for the band edges and the permittivity, and pydefect 0.10.1 for the correction", "known_error": "This sort of defect wasn't checked systematically, but donors' levels deeper than 0.1 eV were 0.4 eV from measured ones on average, and anion vacancies' 0.6 eV; formation energies were 0.5 eV off for Schottky and Frenkel pairs, nearly all in halides, and a like calculation of neutral oxygen vacancies was 0.8 eV off; those tests had no host whose gap r²SCAN closes."}, "notes": ["Charges from +2 to −2 were calculated, in a supercell of 54 atoms whose images lie 11.3 Å apart. There, at one mean-value k-point, away from Γ, VASP relaxed 16 defect structures with PBEsol, and then, with r²SCAN, the best at each charge that the defect held. A relaxation stops, often at its first step in the second functional, once it is predicted to gain under 4 meV more in the first or 8 meV in the second, and that gain is counted. One that runs out of steps may have up to 50 meV left. The size correction (after Kumagai and Oba) uses a static permittivity of 12.0 to 12.7 by axis, from our DFT code's perturbation theory with r²SCAN. That functional gives this crystal next to no gap, so the permittivity is a rough one, from a coarse k-mesh that avoids the points of high symmetry, and with the response to a field in HSE06."], "caution": "Some of these results are doubtful; see the notes after them.", "values": {"host_band_gap_eV": 0.31, "stable_charges": [0], "transition_levels": [], "formation_energy_with_fermi_level_at_valence_band_top_eV": {"0": 0.15, "-1": 1.07, "-2": 1.64}, "formation_energy_with_fermi_level_in_mid_gap_eV": 0.15, "growth_for_these_energies": {"favours_the_defect": "most", "chemical_potentials_from_elements_at_0_K_eV": {"Ge": -0.04, "Si": -0.35}, "in_equilibrium_with": ["the phases into which the crystal would decompose, in its place", "solid SiP₂ from the Materials Project", "solid Ag₃Ge₅P₆ from the Materials Project", "solid Ag₃GeP₇ (structure by analogy)", "solid AgSi₂P₃ from our own calculations"]}}, "structure": {"cell": {"a": 12.743, "b": 3.753, "c": 5.608, "beta": 115.89}, "sites": [["Ag", "2a", 0, 0, 0], ["Ge", "2a", 0.3336, 0, 0.3368], ["Si", "2a", 0.6635, 0, 0.665], ["P", "2a", 0.1735, 0, 0.9139], ["P", "2a", 0.5033, 0, 0.2928], ["P", "2a", 0.8218, 0, 0.5803]], "relaxed_in": "r²SCAN", "starting_structure": "a calculated one from the Open Quantum Materials Database"}, "ground_state": {"method": "r²SCAN", "program": "our DFT code", "energy_above_hull_meV_per_atom": 22, "magnetic_order": "none"}, "notes_on_the_results": {"notes": ["Aligned by the mean electrostatic potential, HSE06's valence-band top lies 0.24 eV below r²SCAN's, and its conduction-band bottom 0.15 eV above r²SCAN's, whose bands overlap by 0.08 eV with the supercell's settings. Since its bands meet or nearly do, r²SCAN's edges needn't be the same states as HSE06's, so whatever rests on them is rough. Unless it is said below, a deep level stays put while those edges move, so its depth changes by that edge's shift.", "The defect is neutral at every Fermi level, with no level in the gap.", "At a charge of 0, it has 4 P at 2.26 to 2.39 Å, where Si had 4 P at 2.19 to 2.31 Å.", "These energies put the crystal 22 meV per atom above its competing phases of other formulas, which is within the functional's error, so it is taken as level with them, which narrows the chemical potentials' range or fixes them.", "At a charge of −1, where it isn't stable, the last carriers may be the band's own, which only so small a cell holds near the defect. An electron that might trap itself beside it wasn't sought. Only the nearest neighbours are listed, so longer bonds may be left out.", "The remaining notes are on the crystal's structure and ground state.", "The ground state's bands, in r²SCAN, touch or overlap only slightly, and that functional can close a real gap."]}, "run_times": {"this_property": ["Our DFT code, r²SCAN single point (6 atoms, 72 k-points): 7 s on 4 vCPUs (Intel Xeon Platinum 8375C).", "Our DFT code, HSE06 single point with band energies, 2 runs (6 atoms, 135 k-points): 49 s (bands at 5 k-points) and 71 s (bands at 4 k-points) on 16 vCPUs (AMD EPYC).", "Our DFT code, r²SCAN single point with band energies (6 atoms, 144 k-points, bands at 4 k-points): 8 s on 4 vCPUs (Intel Xeon 6975P-C).", "Our DFT code, r²SCAN DFPT permittivity and Born charges with their ground state (6 atoms, 72 k-points): 14 s on one H100 GPU.", "Our DFT code, HSE06 DFPT permittivity and Born charges with their ground state (6 atoms, 72 k-points): 8.4 min on 16 vCPUs (Intel Xeon 6975P-C).", "Our DFT code, r²SCAN DFPT Γ-point phonons with their ground state (6 atoms, 72 k-points): 19 min on 4 vCPUs (Intel Xeon Platinum 8259CL).", "pydefect, finite-size charge corrections, 15 runs: 2 to 3 s each on 4 vCPUs (AMD EPYC), summing to 34 s.", "Its runs, timed or not, include those on the perfect crystal, and any on an element, but not those behind its hull of competing phases."]}}